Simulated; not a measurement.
{"formula": "SiO2", "space_group": "P6_222", "property": "electronic permittivity and Born charges", "method": {"name": "HSE06 perturbation theory, with the ions held, on the structure from r²SCAN", "program": "dft", "known_error": "In our tests of HSE06 on 19 crystals without moments, the electronic permittivity was typically 2% from the measured one, and at worst 35% too low."}, "notes": ["The indices and the reflectance, at normal incidence, hold well below the gap and above the vibrations, and the polarisability is by Clausius and Mossotti's relation. A single permittivity is a mean over directions, and the single index and the reflectance follow from the mean electronic permittivity. The principal indices are listed lowest first, and the birefringence is their spread.", "Tensors have x along a and y in the plane of a and b, and a Born tensor is that of the atom at its site's listed position, with a row for each direction of the field.", "The remaining notes are on the crystal's structure and ground state.", "A real form can lie above another if it is made at high pressure or temperature. DFT can also misrank two forms, as r²SCAN puts rutile above anatase, and hcp Co above bcc.", "The gap in r²SCAN is typically 20 to 30% too narrow, by our tests."], "caution": "Some of these results are doubtful; see the notes after them.", "structure": {"cell": {"a": 5.06, "c": 5.54}, "sites": [["Si", "3c", 0.5, 0, 0], ["O", "6j", 0.2083, 0.4166, 0.5]], "relaxed_in": "r²SCAN", "starting_structure": "a measured one from the Crystallography Open Database"}, "values": {"electronic_permittivity": 2.24, "refractive_index": 1.5, "principal_refractive_indices": [1.494, 1.494, 1.499], "birefringence": 0.006, "reflectance_below_the_gap": 0.039, "electronic_polarisability_Å3_per_formula_unit": 2.85, "electronic_permittivity_tensor": [[2.23, 0, 0], [0, 2.23, 0], [0, 0, 2.25]], "born_charges_e": [{"site": "Si", "mean": 3.43, "tensor": [[3.07, 0, 0], [0, 3.74, 0], [0, 0, 3.49]]}, {"site": "O", "mean": -1.72, "tensor": [[-2.34, 0, 0.88], [0, -1.06, 0], [0.88, 0, -1.74]]}]}, "measured": ["Measured on SiO2 (amorphous): electronic permittivity 2.13 (293 K, square of refractive index).", "Measured on SiO2 (α-quartz, P3121): electronic permittivity 2.4.", "Measured: refractive index 1.54 (high (β) quartz, at 589 nm, mean over directions, high-temperature form).", "Measured: refractive index 1.54 (high (β) quartz, at 589 nm, average over directions, high-temperature form).", "Measured: size of the birefringence 0.007 (high quartz, at 589 nm).", "Measured: size of the birefringence 0.0076 (high quartz (α-quartz in the source's naming), high-temperature phase, stable above 575 C)."], "ground_state": {"method": "r²SCAN", "program": "dft", "energy_above_hull_meV_per_atom": 10, "magnetic_order": "none"}, "notes_on_the_results": {"notes": ["The structure's stability wasn't tested in HSE06. In r²SCAN a vibration at Γ is imaginary, at 73i cm⁻¹.", "The remaining notes are on the crystal's structure and ground state.", "The crystal lies 10 meV per atom above another structure of this formula, a measured one (COD 9005017) in space group P3_221."]}, "run_times": {"this_property": ["HSE06 single point (9 atoms, 3×3×3 k-mesh): 9 s on 16 vCPUs (AMD EPYC).", "HSE06 DFPT permittivity and Born charges with their ground state (9 atoms, 3×3×3 k-mesh, 4×4×4 k-mesh for the field's response in a reduced basis, 3×3×3 k-mesh for the exact exchange in that response): 3.0 min on 16 vCPUs (AMD EPYC).", "Together these used 51 vCPU-minutes."]}}